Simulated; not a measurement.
{"formula": "CrO2F2", "space_group": "P2_1/c", "property": "electronic permittivity and Born charges", "method": {"name": "HSE06 perturbation theory, with the ions held, on the structure from r²SCAN+rVV10", "program": "dft", "known_error": "In our tests of HSE06 on 19 crystals without moments, the electronic permittivity was typically 2% from the measured one, and at worst 35% too low."}, "notes": ["The indices and the reflectance, at normal incidence, hold well below the gap and above the vibrations, and the polarisability is by Clausius and Mossotti's relation. A single permittivity is a mean over directions, and the single index and the reflectance follow from the mean electronic permittivity. The principal indices are listed lowest first, and the birefringence is their spread.", "Tensors have x along a and y in the plane of a and b, and a Born tensor is that of the atom at its site's listed position, with a row for each direction of the field. An element's sites are numbered in the structure's order.", "The structure's stability wasn't tested in HSE06.", "The remaining notes are on the crystal's structure and ground state.", "In a chromate or an alkali metal's vanadate, the gap in r²SCAN+rVV10 can be too wide, as four were by 15 to 23% in our tests."], "caution": "The crystal's structure or ground state is in some doubt; see the notes after the results.", "values": {"electronic_permittivity": 2.85, "refractive_index": 1.69, "principal_refractive_indices": [1.645, 1.7, 1.715], "birefringence": 0.07, "reflectance_below_the_gap": 0.065, "electronic_polarisability_Å3_per_formula_unit": 5.56, "electronic_permittivity_tensor": [[2.78, 0, -0.11], [0, 2.89, 0], [-0.11, 0, 2.87]], "born_charges_e": [{"site": "Cr", "mean": 3.43, "tensor": [[3.0, 0, -0.17], [-0.05, 3.36, -0.25], [-0.24, 0.29, 3.93]]}, {"site": "O1", "mean": -0.64, "tensor": [[-0.27, 0.32, -0.16], [0.39, -1.13, 0.34], [-0.16, 0.4, -0.52]]}, {"site": "O2", "mean": -0.72, "tensor": [[-0.89, -0.57, 0.36], [-0.63, -0.7, 0.22], [0.37, 0.32, -0.55]]}, {"site": "F1", "mean": -1.03, "tensor": [[-0.78, 0.35, -0.6], [0.34, -0.86, 0.63], [-0.59, 0.6, -1.46]]}, {"site": "F2", "mean": -1.04, "tensor": [[-1.06, 0.18, 0.57], [0.1, -0.67, -0.48], [0.62, -0.37, -1.39]]}]}, "structure": {"cell": {"a": 5.717, "b": 4.853, "c": 8.823, "beta": 93.06}, "sites": [["Cr", "4e", 0.1924, 0.0574, 0.3749], ["O", "4e", 0.305, 0.1755, 0.9409], ["O", "4e", 0.3969, 0.6126, 0.8134], ["F", "4e", 0.0457, 0.1759, 0.2056], ["F", "4e", 0.1527, 0.6398, 0.0474]], "relaxed_in": "r²SCAN+rVV10", "starting_structure": "a measured one from the Crystallography Open Database"}, "ground_state": {"method": "r²SCAN+rVV10", "program": "dft", "energy_above_hull_meV_per_atom": 115, "magnetic_order": "none"}, "notes_on_the_results": {"notes": ["Light that passes straight through the layers has indices of 1.696 and 1.700, which differ by 0.005.", "The remaining notes are on the crystal's structure and ground state.", "Started from a learned potential's guess instead, DFT relaxes the crystal into another form, with space group P2_1/c and 13.88 Å³ per atom, which is 10 meV per atom lower, and which the energy above the hull doesn't count."]}, "run_times": {"this_property": ["HSE06 single point (20 atoms, 18 k-points): 9 s on 16 vCPUs (AMD EPYC).", "HSE06 DFPT permittivity and Born charges with their ground state (20 atoms, 18 k-points): 4.5 min on 16 vCPUs (AMD EPYC).", "Together these used 74 vCPU-minutes."]}}